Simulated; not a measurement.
{"formula": "Gd2Sn2O7", "space_group": "Fd-3m", "property": "a calculation that gave no result", "of": {"calculation": "magnetocrystalline anisotropy", "settings": {"functional": "r2SCAN", "self-consistent": true}}, "method": {"name": "magnetocrystalline anisotropy, for the crystal as relaxed in r²SCAN", "program": "dft"}, "notes": ["The remaining notes are on the crystal's structure and ground state.", "The gap in r²SCAN is typically 20 to 30% too narrow, by our tests.", "r²SCAN can choose the wrong magnetic order, or give one to a crystal that really has none."], "structure": {"origin_choice": 2, "cell": {"a": 10.478}, "sites": [["Gd", "16c", 0, 0, 0], ["Sn", "16d", 0.5, 0.5, 0.5], ["O", "8a", 0.125, 0.125, 0.125], ["O", "48f", 0.4144, 0.125, 0.125]], "relaxed_in": "r²SCAN", "starting_structure": "a calculated one from the Materials Project"}, "ground_state": {"method": "r²SCAN", "program": "dft", "energy_above_hull_meV_per_atom": 0, "magnetic_order": "antiferromagnetic"}, "notes_on_the_results": {"notes": ["The anisotropy is not settled, since the spins' response to spin–orbit coupling comes out unstable. An unstable response may be the method's fault, or the calculated collinear order may be no minimum."]}, "run_times": {"this_calculation": ["r²SCAN single point with force-theorem magnetic anisotropy, stopped by an error, 3 runs (22 atoms, 3×3×3 k-mesh, spin-polarised): 15 to 68 s each on 16 vCPUs, summing to 2.3 min."]}}